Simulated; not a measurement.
{"formula": "Ag8In", "space_group": "I4/mmm", "property": "surface energy and work function", "of": {"face": "(1 0 0)", "termination": "half a plane of Ag2In, with 3 Ag at 1.47 Å beneath it as cut"}, "method": {"name": "r²SCAN on a slab", "program": "dft", "known_error": "In our r²SCAN tests, work functions were 0.2 eV too low on average and up to 0.7 (37 faces of 16 crystals), and five elements' mean surface energies within 21% of measurement; compounds' are untested."}, "notes": ["The surface stress is rough: in our test on one face of a metal, it went from 0.8 to 1.9 N/m with the mesh and the thickness.", "The cut leaves half of one plane on each side, and a face that ends in a whole plane can have very different values.", "The cut breaks 35.8 Ag–Ag (2.90 to 2.97 Å) and 13.8 Ag–In (2.94 to 2.95 Å) bonds per nm², for the two new faces together.", "The slab is bare and stoichiometric. A learned potential (PET-OMat) chose its cut and starting positions, from which r²SCAN relaxed it. A reconstruction may have been missed, and no other thickness was tried."], "structure": {"cell": {"a": 8.807, "c": 4.121}, "sites": [["Ag", "8h", 0.3313, 0.3313, 0], ["Ag", "8i", 0.3354, 0, 0], ["In", "2a", 0, 0, 0]], "relaxed_in": "r²SCAN", "starting_structure": "a calculated one from the Alexandria database", "slab": {"atoms": 54, "thickness_A": 13.2, "surface_cell": {"a": 8.24, "b": 8.81, "gamma": 90.0}}}, "values": {"surface_energy_J_per_m2": 1.03, "work_function_eV": 4.28, "tensile_surface_stress_averaged_over_directions_N_per_m": 1.1, "outer_atoms_move_out_from_slab_middle_A": {"Ag": -0.2, "In": -0.06}}, "ground_state": {"method": "r²SCAN", "program": "dft", "energy_above_hull_meV_per_atom": 8, "magnetic_order": "none"}, "notes_on_the_results": {"notes": ["Another cut of this face gives 1.02 J/m², as the mean of its two sides."]}, "run_times": {"this_property": ["The learned potential PET-OMat, first guess at the structure, which DFT may not use (9 atoms): 10 s on 4 vCPUs (AMD EPYC).", "The learned potential PET-OMat, screening and relaxations of candidate slabs, 3 runs (at most 112 atoms): from 49 s (1 face) to 3.4 min (12 faces) on 16 vCPUs (AMD EPYC), summing to 5.5 min.", "r²SCAN relaxation in a fixed cell, 4 runs (cell with vacuum): from 3.8 min (45 atoms, 25 k-points, 3 steps) to 9.6 min (54 atoms, 25 k-points, 3 steps) on 16 vCPUs, summing to 28 min.", "r²SCAN single point, 8 runs: from 28 s (9 atoms, 1,372 k-points) to 6.4 min (54 atoms, 49 k-points, cell with vacuum) on 16 vCPUs, summing to 21 min.", "Together these used 14 vCPU-hours.", "These runs were for 4 cuts of its faces together."]}}